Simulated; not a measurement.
{"formula": "SrRuZnGa2", "space_group": "P4/mmm", "property": "orbital make-up of the electronic states", "method": {"name": "r²SCAN, with Löwdin's projections of the states", "program": "our DFT code", "known_error": "In our tests on 61 crystals, our DFT code and VASP agreed within 0.05 eV on a centre and 1 point on a share nine times in ten, but another choice of orbitals often changes a share by 10 to 60% of itself, and typically moves a centre by 0.1 eV, or by 0.3 for an early metal's d and 0.7 for a metal's p."}, "notes": ["Our DFT code projects the states on free atoms' orbitals, made orthogonal by Löwdin's method, and our own script averages over energy, so counts and shares are approximate.", "A shell's centre is the mean energy of the middle 80% of its filled states, over all its element's atoms, and its marks are the means around their 10% and 90% points. Its count includes its share of the bonds, so a formally empty shell has one too.", "In our tests against measurement (in arXiv:1505.05245 and arXiv:2007.11150), r²SCAN put the d states of Zn and Cd 1.6 to 3.2 eV too high.", "Energies are from the Fermi level, and states are counted down to −12 eV, or −17 for Zn 3d, Ga 4s and Ga 4p. A shell may have gaps between its marks, so its centre is a mean and needn't be a level. Weight in a distant band can pull a mark far out, and the centre too.", "Densities of states are of both spins, and are converged to about 5%, except beside narrow peaks and in dips. Those at the Fermi level are averaged over about 0.1 eV, so beside a steep edge they take in its tail.", "The rest of the states lies in shells that aren't named, such as most elements' outer s, or in no orbital, as between the atoms. Most metals' empty p shells aren't projected on, so their neighbours' counts and shares take in part of that weight.", "The empty d shell of Sr is projected on for the shares, and not for the counts.", "The d shell of Sr is wide enough to take in part of the neighbours' states, so its weight at the Fermi level can be too high."], "values": {"filled_shells": {"Ru 4d": {"electrons_per_atom": 7.7, "centre_eV": -2.87, "lower_mark_eV": -5.0, "upper_mark_eV": -1.7}, "Zn 3d": {"electrons_per_atom": 10.0, "centre_eV": -7.39, "lower_mark_eV": -7.5, "upper_mark_eV": -7.2}, "Ga 4s": {"electrons_per_atom": 1.4, "centre_eV": -6.59, "lower_mark_eV": -8.3, "upper_mark_eV": -4.1}, "Ga 4p": {"electrons_per_atom": 2.3, "centre_eV": -2.84, "lower_mark_eV": -6.0, "upper_mark_eV": -0.8}}, "states_at_the_fermi_level_per_eV_per_atom": 0.29, "mean_states_per_eV_per_atom_in_ranges_from_the_fermi_level": {"−1.5 to 0 eV": 0.27, "−0.3 to 0 eV": 0.2, "0 to 0.3 eV": 0.52, "0 to 1.5 eV": 0.52}, "shares_at_the_fermi_level_percent": {"Sr 4d": 41, "Ga 4p": 28, "Ru 4d": 22, "Ga 4s": 1, "the rest": 7}, "states_at_the_fermi_level_per_eV_per_atom_of_its_element": {"Sr 4d": 0.6, "Ru 4d": 0.32, "Zn 3d": 0.007, "Ga 4s": 0.01, "Ga 4p": 0.21}}, "structure": {"cell": {"a": 4.748, "c": 4.871}, "sites": [["Sr", "1a", 0, 0, 0], ["Ru", "1d", 0.5, 0.5, 0.5], ["Zn", "1c", 0.5, 0.5, 0], ["Ga", "2e", 0, 0.5, 0.5]], "relaxed_in": "r²SCAN", "starting_structure": "a calculated one from the Alexandria database"}, "ground_state": {"method": "r²SCAN", "program": "our DFT code", "energy_above_hull_meV_per_atom": 0, "magnetic_order": "none"}, "notes_on_the_results": {"notes": ["Within 1.5 eV of the Fermi level the density of states, per eV and atom and averaged over about 0.1 eV, is highest (0.74) at +0.30 eV. It stays above half of that from +0.08 to +0.68 eV. Within 1.5 eV of the Fermi level it is lowest (0.14) at −0.35 eV."]}, "run_times": {"this_property": ["Our DFT code, r²SCAN single point with density of states, 2 runs (5 atoms, 448 k-points, 14×14×14 k-mesh for the density of states): 23 to 27 s each on 4 vCPUs (AMD EPYC).", "Of these, the runs added for the analysis of the shells (methods run: r²SCAN) used 1.8 vCPU-minutes.", "Of these, the runs added for the analysis of the Fermi level (methods run: r²SCAN) used 92 vCPU-seconds.", "A calculation may also rest on runs that weren't added for it."]}}